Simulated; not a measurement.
{"formula": "NaLa5Se8", "space_group": "I-4", "property": "refractive index and optical absorption", "method": {"name": "r²SCAN+rVV10 by independent particles, moved to HSE06's gap, without excitons, local fields, phonons or spin–orbit coupling", "program": "dft", "known_error": "In our tests on 54 crystals with direct gaps over 1.2 eV, it missed the refractive index measured below the gap by 3% on average, while Abbe numbers were about a quarter too high, and absorption near the edge was often only half the measured."}, "notes": ["r²SCAN+rVV10 misplaces the f levels of La, so the transitions from or to them are unreliable.", "The onsets share the error of HSE06's gap. In our tests on 150 semiconductors to which it gave 1 to 4 eV, HSE06 missed the measured gap by 0.3 eV on average, and was up to about 1 eV too narrow in ionic ones.", "The remaining notes are on the crystal's structure and ground state.", "The gap in r²SCAN+rVV10 is typically 20 to 30% too narrow, by our tests."], "caution": "Some of these results are doubtful; see the notes after them.", "values": {"refractive_index_at_long_wavelengths": 2.76, "electronic_permittivity": 7.62, "refractive_index_at_589_nm": 3.04, "refractive_index_at_589_nm_by_polarisation": {"across c": 3.04, "along c": 3.06}, "birefringence_at_long_wavelengths": 0.023, "birefringence_at_589_nm": 0.02, "abbe_number": null, "onset_of_direct_absorption_at_1_per_μm_eV": 2.62, "onset_above_band_gap_eV": 0.23, "onset_of_direct_absorption_at_10_per_μm_eV": 2.97, "direct_absorption_at_589_nm_per_μm": 0, "efficiency_of_an_ideal_solar_cell_0.5_μm_thick_by_direct_absorption_percent": 10.7}, "structure": {"cell": {"a": 9.046, "c": 9.065}, "sites": [["Na", "2a", 0, 0, 0], ["La", "2c", 0, 0.5, 0.25], ["La", "8g", 0.1294, 0.2522, 0.6291], ["Se", "8g", 0.0736, 0.3246, 0.9522], ["Se", "8g", 0.0755, 0.1791, 0.3095]], "relaxed_in": "r²SCAN+rVV10", "starting_structure": "a calculated one, made by putting other elements into a structure from the Materials Project or the Crystallography Open Database and relaxing it with the learned potential PET-OMat"}, "ground_state": {"method": "r²SCAN+rVV10", "program": "dft", "energy_above_hull_meV_per_atom": 0, "magnetic_order": "none"}, "notes_on_the_results": {"notes": ["Every transition is moved up by 0.40 eV, which makes the least direct gap 2.40 eV, as in HSE06. That is also its band gap.", "The transition across r²SCAN+rVV10's least direct gap, at Γ, is weak: its Kane energy 2|p|²/m is 0.45 eV, as a mean over polarisations (0.67 across c and 0.00 along c). That is summed over the 2 transitions within about 0.03 eV of the lowest. The first transition at that point whose mean Kane energy is 1 eV or more lies 0.48 eV higher.", "Some polarisation reaches 1 per μm at 2.56 eV, and at 2.71 eV all of them do, a spread of 0.15 eV. By axis, it is first reached at 2.56 eV across c and 2.71 eV along c.", "Up to 9 eV, the mean ε₂, smoothed by 0.1 eV, has a peak of 11 at 5.6 eV.", "The mean index rises by 0.3161 from 656 to 486 nm, for an Abbe number of 6.5, which doesn't count, since the crystal absorbs at or near those wavelengths.", "Sunlight (AM1.5G) offers 7.5 mA/cm² above the band gap of 2.40 eV, of which a film 500 nm thick on a mirror, with no reflection at its front, absorbs 5.5. With only the radiative loss of a perfect absorber with that gap, a film's efficiency would be 10.7%.", "Spin–orbit coupling, which is left out, narrows the least direct gap by 0.17 eV, and may move the onsets by as much."]}, "run_times": {"this_property": ["HSE06 single point with band energies (14 atoms, 3×3×3 k-mesh, bands at 4 k-points): 80 s on 16 vCPUs (Intel Xeon).", "r²SCAN+rVV10 single point with independent-particle optics (14 atoms, 45 k-points, 223 bands, k·p interpolation between the k-points): 2.2 min on 4 vCPUs (Intel Xeon).", "r²SCAN+rVV10 single point with independent-particle optics (14 atoms, 45 k-points, 1 k-point for the optics, 86 empty bands): 58 s on 4 vCPUs (Intel Xeon).", "Together these used 34 vCPU-minutes."]}}